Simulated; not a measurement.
{"formula": "BaPd4Sn2", "space_group": "I4/mcm", "property": "plasma frequency and Fermi velocity", "method": {"name": "r²SCAN", "program": "The DFT code and BoltzTraP2 26.3.1", "known_error": "In our tests on 28 metals, its plasma frequencies missed the measured ones by 13% in the median and were mostly too high, most of all in the magnets Fe and FeSn, at 1.7 and 2.6 times the measured."}, "notes": ["BoltzTraP2 interpolated the bands from 1183 irreducible k-points. The sums over the Fermi surface are at 300 K, without spin–orbit coupling. The plasma frequency is Drude's, unscreened. All electrons are taken to have one mean free path λ, which isn't calculated. Correlations that make electrons heavier are left out."], "structure": {"cell": {"a": 8.358, "c": 8.395}, "sites": [["Ba", "4a", 0, 0, 0.25], ["Pd", "16l", 0.1456, 0.6456, 0.1632], ["Sn", "8h", 0.3498, 0.8498, 0]], "relaxed_in": "r²SCAN", "starting_structure": "a calculated one from the Alexandria database"}, "values": {"plasma_frequency_eV": 3.9, "rms_fermi_velocity_1e5_m_per_s": 5.14, "resistivity_times_mean_free_path_1e-16_ohm_m2": 18.1, "lowest_plasma_frequency_eV": 3.76, "highest_plasma_frequency_eV": 4.17, "resistivity_times_mean_free_path_along_best_axis_1e-16_ohm_m2": 14.6, "resistivity_times_mean_free_path_along_worst_axis_1e-16_ohm_m2": 20.6}, "ground_state": {"method": "r²SCAN", "program": "dft", "energy_above_hull_meV_per_atom": 0, "magnetic_order": "none"}, "notes_on_the_results": {"notes": ["The plasma frequency is 3.76 eV in the ab plane and 4.17 along c, with a root mean square of 3.90. On their own k-mesh, these sums have 0.46 states per eV and atom at the Fermi level.", "The resistivity times λ is 20.6 × 10⁻¹⁶ Ω m² in the ab plane and 14.6 along c, with a harmonic mean of 18.1."]}, "run_times": {"this_property": ["r²SCAN single point with band energies, 10 runs (14 atoms, 192 k-points): from 11 s (bands at 36 k-points) to 68 s (bands at 592 k-points) on 16 vCPUs (AMD EPYC), summing to 6.4 min.", "BoltzTraP2, band interpolation and Boltzmann transport, 5 runs (14 atoms, 7 bands): from 4 s (36 irreducible k-points) to 16 s (1,183 irreducible k-points) on 4 vCPUs (AMD EPYC), summing to 37 s.", "Together these used 1.8 vCPU-hours."]}}